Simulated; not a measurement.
{"formula": "CaCuPtO4", "space_group": "C2/c", "property": "effective masses", "method": {"name": "r²SCAN without spin–orbit coupling or phonons, as the bare bands' conductivity masses, averaged over each edge's carriers at 300 K", "program": "The DFT code and BoltzTraP2 26.3.1"}, "notes": ["A carrier's mass is the harmonic mean over directions.", "The distance to the next band is the least at one k-point, among the states within 0.1 eV of the edge.", "The masses are averaged over magnetic domains.", "Spin–orbit coupling on its heavy atoms can change the masses markedly.", "The moments are held in their order, which a real crystal may have lost at 300 K. Another order, even of nearly the same energy, can halve or double a heavy mass.", "The remaining notes are on the crystal's structure and ground state.", "r²SCAN binds monovalent Cu in oxides too weakly against divalent Cu and the metal, by about 0.1 eV for each Cu atom in our test against measurement. So it makes Cu₂O unstable against CuO and Cu, though the real one is stable.", "r²SCAN can choose the wrong magnetic order, or give one to a crystal that really has none."], "caution": "Some of these results are doubtful; see the notes after them.", "values": {"electron_mass_mₑ": 6.0, "electron_masses_by_direction_mₑ": {"at 6° from c": 2.7, "along b": 9.7, "at 6° from the normal to the bc plane": 31}, "electron_density_of_states_mass_mₑ": 7.6, "effective_density_of_conduction_states_at_300_K_per_cm3": 5.3e+20, "distance_to_the_next_conduction_band_of_its_spin_eV": 0.02, "hole_mass_mₑ": 2.9, "hole_masses_by_direction_mₑ": {"at 9° from c": 1.8, "along b": 3.6, "at 9° from the normal to the bc plane": 4.9}, "hole_density_of_states_mass_mₑ": 2.8, "effective_density_of_valence_states_at_300_K_per_cm3": 1.2e+20, "distance_to_the_next_valence_band_of_its_spin_eV": 0.06}, "structure": {"cell": {"a": 6.907, "b": 9.98, "c": 5.72, "beta": 122.92}, "sites": [["Ca", "4e", 0, 0.3977, 0.25], ["Cu", "4a", 0, 0, 0], ["Pt", "4c", 0.25, 0.25, 0], ["O", "8f", 0.0747, 0.2486, 0.582], ["O", "8f", 0.234, 0.0484, 0.9283]], "relaxed_in": "r²SCAN", "starting_structure": "a calculated one from the Alexandria database"}, "ground_state": {"method": "r²SCAN", "program": "dft", "energy_above_hull_meV_per_atom": 51, "magnetic_order": "antiferromagnetic"}, "notes_on_the_results": {"notes": ["The gap of these bands, 1.02 eV, is well under HSE06's, 3.04, but HSE06 can overstate the gaps of such compounds, so either may be the nearer.", "The magnetic cell is twice as large as the crystal's primitive cell. That folds the bands, so the next band can be the same one, brought from another wavevector.", "The remaining notes are on the crystal's structure and ground state.", "The crystal's relaxation began in space group Imma with 14 atoms in the primitive cell, and didn't keep that symmetry.", "Without a U, the gap in r²SCAN of a compound with moments on an open d shell can be several times too narrow."], "on_the_method": {"known_error": "We have no test on magnets or on bands as narrow as its electrons', whose masses depend strongly on the functional, and whose real carriers often hop as small polarons."}}, "run_times": {"this_property": ["r²SCAN single point with band energies, 5 runs (28 atoms, 128 k-points, spin-polarised): from 93 s (bands at 44 k-points) to 19 min (bands at 320 k-points) on 16 vCPUs (Intel Xeon), summing to 26 min.", "BoltzTraP2, band interpolation and Boltzmann transport (28 atoms, 14 bands, 391 irreducible k-points): 17 s on 4 vCPUs (Intel Xeon).", "Together these used 7.0 vCPU-hours."]}}